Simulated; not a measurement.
{"material": "amorphous SiO₂/largely crystalline HfO₂ with an oxide layer of 50% Na and 50% Ti", "family": "dipole layers between amorphous silica and largely crystalline hafnia", "design": {"dopant": "Ti", "codopant": "Na", "share": 50}, "added_cations_1e14_per_cm2": {"Na": 3.63, "Ti": 3.63}, "method": "Learned potentials made this structure. NEP89 quenched the two films, and PET-MAD relaxed them, and then, with every mass set to 25 u, melted the middle of the stack at 5000 K, held it at 3200 K for 4.5 ps, cooled it to 1400 K in 9 ps and then to 100 K, and relaxed it. r²SCAN at 500 eV (PAW, Γ point, dipole correction) then relaxed it for up to 12 steps, towards 0.12 eV/Å. Atoms tagged 0 stayed where the potentials put them, and those tagged 2 moved as one body. The undoped stacks' and crystalline oxides' values were calculated beforehand in the DFT code, with the same PAW files. A threshold shift is the vacuum step of a blank, which is the same stack with a layer of HfO₂, less this stack's.", "check_against_measurements": "This method missed its check: for six elements, differences between mean shifts were 0.32 V off, where 0.25 was allowed and predicting no change gives 0.44. That supports a large change's direction, and not its size. The other quantities are unchecked. No measured shift was compared for Na. Measured with Ti alone, in other stacks: about +0.25 V for 1 nm of its oxide (Maeng et al., Applied Physics Letters 96, 082905, 2010).", "limits": "There is no silicon channel, gate metal or fixed charge, and the layer was put at the interface by hand. The potentials have no explicit long-range electrostatics. PET-MAD's energies favour large dipoles more than r²SCAN's do, so it probably exaggerates differences between layers. The slab's free faces can set its gap. The melt's height is fixed by an assumed volume for each oxide, which the added thickness mostly repeats.", "note": "This is one small glass. Its step scatters from glass to glass by 0.6 to 1.2 V, depending on the layer, so only the mean of many is a prediction. A state's shares are as the DFT code divides it among the atoms, and another division would give other shares.", "zero_of_the_shifts": "The blank only adds HfO₂ to HfO₂, which should shift nothing, yet its vacuum step lies 0.26 ± 0.05 V from that of the stack with no layer, for an unknown cause. So the zero of these shifts is unsure by about that much, and those from the blank were mostly more negative than the measured ones.", "threshold_shift_of_all_cells_V": {"mean": -0.97, "standard_error": 0.075, "cells": 127, "mean_from_the_stack_with_no_layer": -0.704}, "r2SCAN": {"vacuum_step_hafnia_less_silica_eV": -1.783, "slab_gap_eV": 1.745, "highest_filled_state_shares": {"O": 0.93, "Si": 0.04, "Hf": 0.0, "Na": 0.03, "Ti": 0.0}, "lowest_empty_state_shares": {"O": 0.19, "Si": 0.01, "Hf": 0.01, "Na": 0.0, "Ti": 0.79}, "threshold_shift_V": 0.157, "largest_force_left_eV_per_angstrom": 0.1, "dopants": {"Na": {"effective_coordination_number": 4.47, "oxygen_bond_angstrom": 2.407, "share_of_its_oxygens_on_Si": 0.89, "share_of_its_oxygens_on_Hf": 0.26}, "Ti": {"effective_coordination_number": 4.47, "oxygen_bond_angstrom": 1.868, "share_of_its_oxygens_on_Si": 0.64, "share_of_its_oxygens_on_Hf": 0.21}}, "Si_O_Si_bridges": 41, "oxygens_on_one_Si": 14, "O_O_bonds": 0}, "structure_from_the_learned_potentials": {"cell_angstrom": [10.5, 10.5, 29.0], "elements": "O Si O O O O O O O O O O O Si Si Si O O Si Si O O O O Si Si O Si Si O Si O Si O O O O Si O Si Si O O O Si O O O O O Si O O O O O O O Si O Si O Si O O Si Si Si Si O O O O Hf O O O Hf O O O Hf O O Hf O O Hf Hf O O Hf O O O O Hf O O O O Hf Hf O Hf O Hf Hf O Hf O O O Hf O O Hf O O Hf O O O Hf Hf O Hf O O O O Hf Hf O O Hf O O O O O Hf O O O O O Na Ti Na Ti Na O O Ti O Ti O O O O Na", "tags": "100110001110111100110010000011100110110001111101011010011110000111001100121121222111221122211111122121222221211212221121221121112212211221112221111111111111111111", "positions_angstrom": [[9.013, 10.373, 12.264], [8.002, 7.991, 6.321], [7.133, 3.147, 7.692], [8.076, 7.012, 10.359], [1.956, 5.922, 11.482], [8.863, 3.274, 5.784], [6.727, 7.056, 5.934], [1.797, 2.548, 8.771], [9.139, 7.414, 12.852], [4.981, 4.738, 13.674], [3.099, 8.126, 12.263], [3.029, 1.208, 6.857], [1.114, 6.322, 13.974], [7.23, 10.303, 13.042], [9.602, 3.322, 12.904], [9.008, 4.628, 15.597], [7.755, 9.486, 5.659], [6.931, 1.698, 5.435], [3.858, 3.758, 14.427], [2.451, 9.612, 12.06], [6.109, 5.636, 8.067], [7.339, 0.576, 7.795], [1.505, 10.463, 8.775], [2.779, 5.827, 8.672], [5.842, 5.8, 6.48], [6.678, 1.872, 8.562], [9.803, 2.257, 8.24], [6.895, 0.259, 6.236], [2.827, 9.671, 9.401], [8.892, 7.29, 17.973], [1.494, 5.191, 12.843], [10.271, 7.116, 8.452], [10.006, 3.238, 6.921], [0.915, 9.469, 11.571], [3.652, 4.017, 15.984], [5.298, 10.439, 6.239], [5.972, 3.83, 11.493], [7.078, 2.606, 11.506], [10.113, 4.796, 7.367], [2.876, 5.554, 7.073], [8.895, 7.682, 9.11], [7.032, 1.896, 10.086], [8.536, 3.233, 11.702], [3.189, 10.393, 10.817], [7.786, 7.42, 11.943], [10.291, 1.94, 13.339], [8.03, 8.326, 7.905], [4.494, 6.093, 11.211], [1.516, 6.285, 6.488], [7.052, 8.874, 12.185], [10.01, 10.068, 11.009], [4.183, 9.732, 8.404], [6.853, 1.395, 12.565], [0.881, 2.665, 6.272], [4.234, 6.1, 6.349], [5.686, 10.148, 13.828], [2.688, 10.496, 13.387], [2.853, 8.064, 9.788], [3.082, 6.992, 11.048], [3.01, 3.944, 6.879], [10.464, 6.344, 7.028], [6.355, 4.455, 5.664], [4.367, 0.51, 7.442], [10.366, 1.056, 10.404], [9.413, 9.07, 9.916], [5.533, 5.258, 12.224], [2.219, 2.569, 7.191], [7.271, 3.165, 6.079], [0.586, 1.439, 9.024], [6.791, 6.232, 12.464], [9.401, 7.14, 6.022], [5.075, 1.674, 8.345], [7.24, 10.099, 19.741], [9.005, 10.208, 23.137], [7.184, 2.095, 19.88], [2.17, 7.253, 17.92], [5.505, 8.745, 21.744], [8.983, 6.055, 19.522], [2.005, 0.968, 21.557], [2.006, 3.493, 21.746], [7.256, 1.002, 23.513], [7.214, 8.67, 18.328], [5.459, 4.557, 17.955], [0.303, 2.093, 19.871], [7.254, 7.626, 22.034], [3.753, 6.252, 23.505], [5.557, 9.811, 17.868], [3.76, 3.439, 18.082], [2.006, 10.21, 23.139], [3.756, 9.06, 23.565], [9.003, 0.962, 21.554], [5.466, 0.739, 19.394], [5.508, 2.047, 17.807], [0.35, 9.248, 14.067], [2.029, 2.015, 17.855], [7.397, 4.845, 19.465], [7.096, 3.314, 18.159], [3.755, 1.002, 23.509], [2.005, 8.743, 21.746], [3.775, 2.109, 19.823], [5.506, 6.219, 21.552], [2.025, 5.953, 19.423], [3.755, 2.377, 22.038], [9.005, 3.488, 21.749], [5.505, 4.961, 23.134], [7.252, 3.812, 23.564], [3.754, 7.628, 22.036], [0.385, 3.235, 18.044], [7.254, 9.06, 23.56], [3.794, 8.613, 18.149], [3.787, 7.393, 19.874], [0.256, 3.809, 23.564], [0.013, 4.808, 19.309], [5.506, 10.211, 23.137], [9.007, 8.739, 21.746], [0.252, 6.25, 23.514], [8.992, 0.759, 19.415], [7.197, 7.381, 19.927], [9.008, 6.212, 21.553], [1.955, 0.712, 19.396], [1.999, 6.216, 21.555], [3.756, 3.811, 23.563], [0.444, 0.642, 15.666], [0.11, 8.56, 18.194], [0.255, 7.623, 22.039], [9.129, 6.224, 15.297], [5.477, 5.977, 19.404], [2.024, 4.524, 17.974], [0.256, 9.059, 23.565], [7.254, 6.253, 23.505], [5.486, 7.354, 17.912], [2.005, 4.96, 23.137], [7.254, 2.375, 22.039], [0.276, 7.335, 19.871], [3.677, 10.067, 19.535], [0.256, 2.374, 22.038], [5.505, 3.494, 21.743], [0.225, 10.081, 19.626], [10.381, 4.137, 16.292], [1.808, 9.76, 17.694], [5.508, 0.968, 21.557], [9.005, 4.96, 23.137], [0.253, 1.0, 23.509], [8.984, 2.275, 18.015], [8.732, 3.856, 14.171], [2.526, 4.149, 13.542], [0.181, 4.389, 12.42], [1.88, 5.674, 16.085], [1.488, 9.711, 15.719], [4.903, 7.433, 8.579], [4.174, 0.314, 14.425], [6.772, 2.579, 14.775], [0.436, 8.167, 16.155], [3.439, 9.776, 15.789], [9.872, 0.336, 14.112], [7.72, 4.154, 16.438], [10.19, 7.398, 14.376], [8.924, 9.8, 17.884], [3.749, 4.85, 19.682], [4.356, 2.183, 14.324], [8.097, 0.034, 14.473], [4.56, 4.404, 9.185]]}, "structure_after_r2SCAN": {"cell_angstrom": [10.5, 10.5, 29.0], "elements": "O Si O O O O O O O O O O O Si Si Si O O Si Si O O O O Si Si O Si Si O Si O Si O O O O Si O Si Si O O O Si O O O O O Si O O O O O O O Si O Si O Si O O Si Si Si Si O O O O Hf O O O Hf O O O Hf O O Hf O O Hf Hf O O Hf O O O O Hf O O O O Hf Hf O Hf O Hf Hf O Hf O O O Hf O O Hf O O Hf O O O Hf Hf O Hf O O O O Hf Hf O O Hf O O O O O Hf O O O O O Na Ti Na Ti Na O O Ti O Ti O O O O Na", "tags": "100110001110111100110010000011100110110001111101011010011110000111001100121121222111221122211111122121222221211212221121221121112212211221112221111111111111111111", "positions_angstrom": [[9.122, 10.459, 12.19], [8.002, 7.991, 6.321], [7.133, 3.147, 7.692], [7.961, 7.171, 10.381], [1.686, 6.256, 11.586], [8.863, 3.274, 5.784], [6.727, 7.056, 5.934], [1.797, 2.548, 8.771], [8.886, 7.677, 12.868], [4.767, 4.889, 13.741], [3.148, 8.312, 12.33], [3.029, 1.208, 6.857], [0.756, 6.585, 14.069], [6.684, 10.402, 13.17], [9.288, 3.589, 12.978], [8.513, 4.99, 15.576], [7.755, 9.486, 5.659], [6.931, 1.698, 5.435], [3.513, 4.05, 14.483], [2.445, 9.757, 12.03], [6.109, 5.636, 8.067], [7.339, 0.576, 7.795], [1.49, 10.464, 8.726], [2.779, 5.827, 8.672], [5.842, 5.8, 6.48], [6.678, 1.872, 8.562], [9.803, 2.257, 8.24], [6.895, 0.259, 6.236], [2.813, 9.71, 9.378], [8.252, 7.853, 18.006], [1.164, 5.493, 12.907], [10.271, 7.116, 8.452], [10.006, 3.238, 6.921], [0.949, 9.434, 11.536], [3.22, 4.382, 16.007], [5.298, 10.439, 6.239], [5.758, 3.918, 11.566], [6.854, 2.68, 11.526], [10.113, 4.796, 7.367], [2.876, 5.554, 7.073], [8.895, 7.682, 9.11], [6.918, 1.968, 10.108], [8.286, 3.337, 11.749], [3.184, 10.491, 10.766], [7.564, 7.611, 11.932], [9.953, 2.224, 13.472], [8.03, 8.326, 7.905], [4.264, 6.132, 11.283], [1.516, 6.285, 6.488], [6.791, 9.08, 12.186], [10.075, 10.08, 10.957], [4.183, 9.732, 8.404], [6.535, 1.46, 12.57], [0.881, 2.665, 6.272], [4.234, 6.1, 6.349], [5.263, 10.283, 14.001], [2.533, 10.781, 13.272], [2.805, 8.121, 9.828], [2.958, 7.15, 11.158], [3.01, 3.944, 6.879], [10.464, 6.344, 7.028], [6.355, 4.455, 5.664], [4.367, 0.51, 7.442], [10.447, 1.082, 10.402], [9.465, 9.083, 9.873], [5.339, 5.367, 12.276], [2.219, 2.569, 7.191], [7.271, 3.165, 6.079], [0.594, 1.443, 8.995], [6.57, 6.403, 12.44], [9.401, 7.14, 6.022], [5.075, 1.674, 8.345], [6.64, 10.644, 19.797], [8.421, 10.766, 23.163], [6.6, 2.659, 19.906], [1.884, 7.61, 17.798], [4.92, 9.302, 21.77], [8.418, 6.609, 19.547], [1.421, 1.525, 21.583], [1.422, 4.05, 21.771], [6.671, 1.559, 23.539], [6.599, 9.216, 18.379], [4.894, 5.094, 17.992], [-0.278, 2.646, 19.915], [6.67, 8.184, 22.059], [3.169, 6.81, 23.531], [4.975, 10.368, 17.888], [3.222, 3.937, 18.148], [1.421, 10.767, 23.164], [3.172, 9.618, 23.591], [8.419, 1.519, 21.58], [4.88, 1.278, 19.432], [4.954, 2.573, 17.841], [0.206, 9.465, 14.092], [1.452, 2.469, 17.899], [6.854, 5.395, 19.442], [6.531, 3.855, 18.158], [3.171, 1.56, 23.534], [1.421, 9.3, 21.772], [3.207, 2.653, 19.862], [4.922, 6.776, 21.578], [1.494, 6.504, 19.391], [3.171, 2.935, 22.064], [8.421, 4.045, 21.775], [4.921, 5.519, 23.16], [6.668, 4.369, 23.59], [3.169, 8.186, 22.061], [-0.16, 3.739, 18.094], [6.67, 9.618, 23.586], [3.234, 9.133, 18.175], [3.202, 7.946, 19.918], [-0.328, 4.366, 23.59], [-0.564, 5.38, 19.268], [4.922, 10.768, 23.163], [8.422, 9.297, 21.772], [-0.332, 6.808, 23.54], [8.377, 1.336, 19.459], [6.616, 7.924, 19.974], [8.424, 6.769, 21.579], [1.367, 1.201, 19.447], [1.415, 6.774, 21.581], [3.171, 4.369, 23.589], [-0.043, 0.884, 15.66], [-0.607, 9.161, 18.216], [-0.33, 8.18, 22.065], [8.662, 6.581, 15.294], [4.914, 6.515, 19.437], [1.483, 4.988, 18.015], [-0.329, 9.616, 23.591], [6.67, 6.81, 23.531], [4.946, 7.891, 17.961], [1.42, 5.518, 23.163], [6.67, 2.932, 22.065], [-0.275, 7.909, 19.835], [3.109, 10.613, 19.575], [-0.329, 2.932, 22.064], [4.921, 4.052, 21.769], [-0.409, 10.651, 19.656], [9.866, 4.501, 16.293], [1.244, 10.136, 17.817], [4.923, 1.526, 21.582], [8.421, 5.517, 23.163], [-0.331, 1.557, 23.535], [8.411, 2.821, 18.06], [8.32, 4.183, 14.151], [2.245, 4.46, 13.538], [-0.14, 4.669, 12.484], [1.58, 6.054, 16.105], [0.979, 10.001, 15.81], [4.723, 7.353, 8.562], [3.762, 0.602, 14.54], [6.328, 3.049, 14.74], [-0.18, 8.533, 16.264], [2.935, 10.142, 15.868], [9.55, 0.494, 13.931], [7.173, 4.57, 16.372], [9.835, 7.697, 14.444], [8.283, 10.394, 17.901], [3.189, 5.393, 19.72], [3.976, 2.457, 14.434], [7.808, 0.041, 14.357], [4.528, 4.41, 9.193]]}, "run_times": ["melt and quench of 2 cells with the learned potential PET-MAD, 64 runs (162 atoms): 1,758 to 5,861 s each on 4 vCPUs (AMD EPYC, Intel Xeon).", "r²SCAN relaxation, 127 runs (162 atoms): 90 to 885 s each on 16 vCPUs (AMD EPYC, Intel Xeon).", "HSE06 single point, 4 runs (162 atoms): 445 to 780 s each on 16 vCPUs (AMD EPYC, Intel Xeon)."]}